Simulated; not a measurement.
{"formula": "Rb6HCl5", "space_group": "C2/m", "property": "relaxed structure and formation energy", "method": {"name": "r²SCAN+rVV10", "program": "dft"}, "notes": ["A learned potential took the relaxation's first steps, and DFT finished it. No distortion of lower symmetry was looked for, except any that an order of spins or orbitals brings, so the crystal may be unstable against one.", "The hull is built from a list of measured and predicted phases of these elements, in the same method. Most of those were relaxed by a learned potential and then loosely by DFT, which in a few left the potential's cell as it was.", "A label such as Rb1 counts that element's sites, in the structure's order.", "The formation energy is relative to bcc Rb, H₂ molecules and Cl₂ molecules.", "Our list of phases has no other structure of this formula, so none was compared.", "The gap in r²SCAN+rVV10 is typically 20 to 30% too narrow, by our tests."], "values": {"formation_energy_eV_per_atom": -1.937, "energy_above_hull_meV_per_atom": 11, "cohesive_energy_eV_per_atom": 3.09, "band_gap_eV": 4.08, "gap_is_direct": false, "least_direct_gap_eV": 4.19, "density_g_per_cm3": 2.82, "volume_Å3_per_atom": 33.93, "magnetic_order": "none", "dimensions_of_bonding": 3, "is_polar": false, "nearest_neighbours_Å": {"Rb–H": 3.13, "Rb–Cl": 3.23}, "neighbours": {"Rb1": "1 H at 3.13 Å and 5 Cl (2 at 3.25, 2 at 3.26 and 1 at 3.35 Å) [RbHCl₅ octahedron, uneven bonds]", "Rb2": "1 H at 3.13 Å and 5 Cl (2 at 3.23, 2 at 3.25 and 1 at 3.31 Å) [RbHCl₅ octahedron, uneven bonds]", "H": "6 Rb at 3.13 Å", "Cl1": "6 Rb (4 at 3.23 and 2 at 3.35 Å)", "Cl2": "6 Rb at 3.25 Å", "Cl3": "6 Rb (2 at 3.23, 2 at 3.26 and 2 at 3.31 Å)"}, "lowest_mixture_of_other_formulas": [{"formula": "RbCl", "space_group": "Pm-3m", "share_of_atoms": 0.833, "formation_energy_eV_per_atom": -2.282, "structure_is_from": "the Materials Project"}, {"formula": "RbH", "space_group": "Fm-3m", "share_of_atoms": 0.167, "formation_energy_eV_per_atom": -0.279, "structure_is_from": "the Materials Project"}], "energy_above_that_mixture_meV_per_atom": 11}, "structure": {"cell": {"a": 7.934, "b": 13.735, "c": 7.928, "beta": 109.52}, "sites": [["Rb", "4i", 0.2392, 0, 0.7563], ["Rb", "8j", 0.2414, 0.1606, 0.2429], ["H", "2a", 0, 0, 0], ["Cl", "2d", 0, 0.5, 0.5], ["Cl", "4g", 0, 0.334, 0], ["Cl", "4h", 0, 0.1704, 0.5]], "relaxed_in": "r²SCAN+rVV10", "before_relaxation": {"source": "a calculated one from the Alexandria database", "space_group": "C2/m", "cell": {"a": 8.11, "b": 14.047, "c": 8.103, "beta": 109.48}, "sites": [["Rb", "4i", 0.2401, 0, 0.7579], ["Rb", "8j", 0.2429, 0.1612, 0.2447], ["H", "2a", 0, 0, 0], ["Cl", "2d", 0, 0.5, 0.5], ["Cl", "4g", 0, 0.3334, 0], ["Cl", "4h", 0, 0.168, 0.5]]}}, "notes_on_the_results": {"notes": ["The RbCl in the mixture lies 5 meV per atom below its usual form, which is in space group Fm-3m (COD 9009736).", "The relaxed crystal is itself among the listed phases, one from Alexandria.", "No moments survive from a start with parallel spins.", "The band gap is indirect, from a point near k = (0.41, 1, −0.18) to Γ. The least direct gap lies at Γ. Here k is in the reciprocal axes of the conventional cell."], "on_the_method": {"known_error": "On compounds with a large volume per atom in our tests, it missed measured formation enthalpies by 0.06 eV per atom and volumes by 1.7% on average. Its competing phases and elements may have used any of our builds. Put on one zero, their energies agreed within 0.13 meV per atom in nine of ten, but about one magnetic run in fifty ended in another state."}}, "run_times": {"relaxation_and_ground_state": ["The learned potential PET-MAD, first guess at the structure, which DFT may not use (12 atoms): 12 s on 4 vCPUs (Intel Xeon).", "r²SCAN+rVV10 single point (12 atoms, 3×3×3 k-mesh, spin-polarised): 18 s on 4 vCPUs (Intel Xeon).", "r²SCAN+rVV10 relaxation, 2 runs (12 atoms): 7 s (3×3×3 k-mesh, 5 steps) and 10 s (96 k-points, 2 steps) on 16 vCPUs.", "r²SCAN+rVV10 single point with band energies, 2 runs (12 atoms, 3×3×3 k-mesh): 8 s (bands at 43 k-points) and 12 s (bands at 81 k-points) on 16 vCPUs (Intel Xeon).", "Together these used 12 vCPU-minutes."]}}